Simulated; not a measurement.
{"formula": "ZrNiBi", "space_group": "F-43m", "property": "Bader charges", "method": {"name": "r²SCAN, with Bader's analysis of the density", "program": "our DFT code", "known_error": "In our tests on over 100 crystals, our DFT code's and VASP's mean charges of an element differed by 0.01 e in the median, and by about 0.3 e at most, in perchlorates, where our DFT code's match a calculation with all the electrons."}, "notes": ["A Bader charge is not an oxidation state: in a salt it's usually smaller, and in an alloy it also counts how the atoms share the space.", "Our own script averages the atoms' charges, and gives any maximum of the density on a bond between two like atoms of a non-metal or metalloid to those atoms.", "Electrons between the atoms, as in an electride, count as an atom's unless the density has a maximum there.", "The values leave out spin–orbit coupling.", "The remaining notes are on the crystal's structure and ground state.", "A real form can lie above another if it is made at high pressure or temperature. DFT can also misrank two forms, as r²SCAN puts rutile above anatase, and hcp Co above bcc."], "values": {"mean_charges_e": {"Zr": 1.44, "Ni": -0.81, "Bi": -0.63}, "mean_basin_volumes_Å3": {"Zr": 16.1, "Ni": 16.1, "Bi": 28.6}}, "structure": {"cell": {"a": 6.24}, "sites": [["Zr", "4a", 0, 0, 0], ["Ni", "4c", 0.25, 0.25, 0.25], ["Bi", "4b", 0.5, 0.5, 0.5]], "relaxed_in": "r²SCAN", "starting_structure": "a calculated one from the Materials Project"}, "ground_state": {"method": "r²SCAN", "program": "our DFT code", "energy_above_hull_meV_per_atom": 87, "magnetic_order": "none"}, "notes_on_the_results": {"notes": ["The remaining notes are on the crystal's structure and ground state.", "Another structure of this formula, one from Alexandria in space group Pmma, lies 43 meV per atom below the crystal."]}, "run_times": {"this_property": ["Our DFT code, r²SCAN single point with Bader charges (3 atoms, 15×15×15 k-mesh): 12 s on 4 vCPUs (AMD EPYC)."]}}